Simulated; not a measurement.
{"formula": "Sr2MnF6", "space_group": "P4_2/mnm", "property": "magnetic ordering temperature, exchange couplings and magnons", "method": {"name": "r²SCAN+U (U = 1.7 eV on Mn) fit to collinear orders' energies, with a classical Monte Carlo", "program": "The DFT code and UppASD 6.0.2", "known_error": "On oxides and fluorides with a U it was mostly too low, and came within a quarter of the measured ordering temperature for 7 of 9 in our first test but only 1 of 11 in a second, where it gave 0.1 to 2 times the measured one, and it was far too high for a ferromagnetic iodide."}, "notes": ["These values belong to the calculated collinear order, which may well not be the real one, and another order would have others.", "The couplings are from the energies of collinear orders, with the relaxed crystal held. 10 runs were made, in cells of up to 36 atoms. The k-meshes have 18 to 36 points.", "The model leaves out anisotropy, which can hold a collinear order against a small gain.", "The Curie–Weiss temperature is much rougher than an ordering temperature, and can have the wrong sign where couplings compete.", "A coupling's neighbours are the number of such pairs that an atom of its first site has, on average.", "With the same couplings, quantum spins S would have mean-field and Curie–Weiss temperatures (S + 1)/S times as large as these classical ones.", "With a U the couplings and magnons may still be too strong. Classical spins order too low, which can hide that in the temperature.", "The remaining notes are on the crystal's structure and ground state.", "In our tests on five chlorides and bromides, the gap in r²SCAN with a U was up to 1.5 eV too narrow. We have tested no fluoride, whose gap may be several eV too narrow.", "r²SCAN+U can choose the wrong magnetic order, or give one to a crystal that really has none."], "caution": "Some of these results are doubtful; see the notes after them.", "values": {"curie_temperature_K": null, "mean_field_temperature_K": null, "curie_weiss_temperature_K": 0.13, "model_keeps_the_order": false, "magnon_bandwidth_meV": null, "mean_spins_with_what_they_induce_μB": {"Mn": 5.0}, "chief_couplings": [{"pair": "Mn–Mn", "distance_Å": 5.3, "neighbours": 4, "J_meV": 0.0}, {"pair": "Mn–Mn", "distance_Å": 6.64, "neighbours": 8, "J_meV": 0.01}, {"pair": "Mn–Mn", "distance_Å": 7.49, "neighbours": 2, "J_meV": -0.02}]}, "structure": {"cell": {"a": 5.299, "c": 10.972}, "sites": [["Sr", "4e", 0, 0, 0.3345], ["Mn", "2a", 0, 0, 0], ["F", "4f", 0.2849, 0.2849, 0], ["F", "8j", 0.318, 0.318, 0.3485]], "relaxed_in": "r²SCAN+U (U = 1.7 eV on Mn)", "starting_structure": "a calculated one from the Alexandria database"}, "ground_state": {"method": "r²SCAN+U", "program": "dft", "energy_above_hull_meV_per_atom": 104, "magnetic_order": "ferromagnetic", "kind_of_order_is_decided_in_this_method": false}, "notes_on_the_results": {"notes": ["They are fitted to E = −Σ J e·e over pairs of unit vectors, so a positive J favours parallel spins. There are 3 couplings, out to 7.5 Å, which take in those of longer bonds. The fit has no separate term for one bond within that reach, at 7.49 Å, so its coupling is either missing or taken in by others. The fit misses the energies by 0.00 meV per spin, where those energies span 0.05 meV per spin.", "All of one atom's couplings add up to: Mn +0.03 meV.", "Cooled in UppASD, the model ends in a spiral or canted state, 0.01 meV per spin below this order. That gain is 24.3% of the cooled state's energy. In that state the Mn–Mn pairs at 6.64 Å that are parallel in this order have a mean cosine of +0.44, and the Mn–Mn pairs at 7.49 Å that are parallel in this order have a mean cosine of −0.57.", "In a classical Monte Carlo (UppASD) the cooled state orders at 0.07 K, against 0.18 K in mean field. Since that state isn't the collinear order that was calculated, neither of its temperatures is given as a value.", "The remaining notes are on the crystal's structure and ground state.", "The magnetic order is undecided, since the lowest states are too close to rank with confidence.", "The gap depends on the order: in r²SCAN+U and on the same k-points, another state, with opposed spins and no net moment, has a gap that is 0.18 eV wider."]}, "run_times": {"this_property": ["r²SCAN+U single point, 4 runs (spin-polarised): from 13 s (18 atoms, 36 k-points) to 31 s (36 atoms, 18 k-points) on 4 vCPUs (AMD EPYC), summing to 81 s.", "r²SCAN+U single point, 6 runs (36 atoms, spin-polarised): from 11 s (3×3×3 k-mesh) to 25 s (24 k-points) on 16 vCPUs (AMD EPYC), summing to 97 s.", "UppASD, classical Heisenberg Monte Carlo temperature scan with the model's ground state (2 spins and 14 couplings per cell, supercells of some thousands of spins): 37 s on 16 vCPUs (AMD EPYC).", "Together these used 41 vCPU-minutes."]}}